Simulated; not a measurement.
{"formula": "RbAgZrTe3", "space_group": "P2_1/m", "property": "relaxed structure and formation energy", "method": {"name": "r²SCAN+rVV10", "program": "dft"}, "notes": ["The values with spin–orbit coupling rest on a further run, with no atom moved. All the others leave it out.", "The hull is built from a list of measured and predicted phases of these elements, in the same method. Most of those were relaxed by a learned potential and then loosely by DFT, which in a few left the potential's cell as it was.", "In our tests the cohesive energies of 22 transition metals missed by 0.4 eV per atom on average, and a compound carries its elements' errors in proportion.", "A label such as Te1 counts that element's sites, in the structure's order.", "The formation energy is relative to bcc Rb, fcc Ag, ω-Zr (lower in r²SCAN+rVV10 than its usual form) and trigonal Te.", "Its two gaps alone don't show whether spin–orbit coupling has inverted the bands.", "r²SCAN+rVV10 puts Cu's and Ag's filled d levels too high, so such a compound's gap is typically 0.6 to 1.1 eV too narrow, and can close.", "With spin–orbit coupling a gap in r²SCAN+rVV10 is usually too narrow, unless the bands are inverted, so it needn't be nearer the real one than the gap without."], "caution": "Some of these results are doubtful; see the notes after them.", "structure": {"cell": {"a": 8.987, "b": 4.237, "c": 10.872, "beta": 111.55}, "sites": [["Rb", "2e", 0.2422, 0.25, 0.2121], ["Ag", "2e", 0.4255, 0.25, 0.8992], ["Zr", "2e", 0.8025, 0.25, 0.3338], ["Te", "2e", 0.4074, 0.25, 0.6381], ["Te", "2e", 0.7638, 0.25, 0.0625], ["Te", "2e", 0.9539, 0.25, 0.6279]], "relaxed_in": "r²SCAN+rVV10", "before_relaxation": {"source": "a calculated one, made by putting other elements into a structure from the Materials Project or the Crystallography Open Database and relaxing it with the learned potential PET-OMat", "space_group": "P2_1/m", "cell": {"a": 9.286, "b": 4.252, "c": 11.087, "beta": 112.66}, "sites": [["Rb", "2e", 0.2475, 0.25, 0.2201], ["Ag", "2e", 0.4229, 0.25, 0.8974], ["Zr", "2e", 0.8047, 0.25, 0.3306], ["Te", "2e", 0.3964, 0.25, 0.638], ["Te", "2e", 0.7583, 0.25, 0.0609], ["Te", "2e", 0.956, 0.25, 0.6253]]}}, "values": {"formation_energy_eV_per_atom": -0.954, "energy_above_hull_meV_per_atom": 0, "cohesive_energy_eV_per_atom": 3.87, "band_gap_eV": 0.32, "gap_is_direct": false, "least_direct_gap_eV": 0.39, "density_g_per_cm3": 5.76, "volume_Å3_per_atom": 32.09, "magnetic_order": "none", "formation_energy_with_spin_orbit_eV_per_atom": -0.948, "band_gap_with_spin_orbit_eV": 0.19, "least_direct_gap_with_spin_orbit_eV": 0.27, "dimensions_of_bonding": 3, "is_polar": false, "nearest_neighbours_Å": {"Ag–Te": 2.78, "Zr–Te": 2.84, "Rb–Te": 3.59}, "neighbours": {"Rb": "8 Te at 3.59 to 4.31 Å, 3 Ag (2 at 4.19 and 1 at 4.29 Å) and 2 Rb at 4.24 Å", "Ag": "4 Te (1 at 2.78, 2 at 2.84 and 1 at 2.90 Å), 2 Ag at 2.99 Å and 2 Zr at 3.36 Å [AgTe₄ tetrahedron, angles 96 to 117°]", "Zr": "6 Te at 2.84 to 2.98 Å and 2 Ag at 3.36 Å [ZrTe₆ octahedron, angles 80 to 106°]", "Te1": "1 Ag at 2.78 Å, 2 Zr at 2.93 Å and 3 Rb (2 at 3.65 and 1 at 4.31 Å)", "Te2": "1 Zr at 2.84 Å, 3 Ag (2 at 2.84 and 1 at 2.90 Å) and 3 Rb (2 at 3.64 and 1 at 4.00 Å)", "Te3": "3 Zr (2 at 2.96 and 1 at 2.98 Å) and 2 Rb at 3.59 Å"}, "lowest_mixture_of_other_formulas": [{"formula": "Rb2Ag2ZrTe4", "space_group": "C222", "share_of_atoms": 0.75, "formation_energy_eV_per_atom": -0.893, "structure_is_from": "OQMD"}, {"formula": "ZrTe2", "space_group": "P-3m1", "share_of_atoms": 0.25, "formation_energy_eV_per_atom": -1.057, "structure_is_from": "the Materials Project"}], "energy_above_that_mixture_meV_per_atom": -20}, "notes_on_the_results": {"notes": ["DFT reaches this structure both by itself and after a learned potential has taken the relaxation's first steps. No distortion of lower symmetry was looked for, except any that an order of spins or orbitals brings, so the crystal may be unstable against one.", "With a gap as narrow as this crystal's, r²SCAN+rVV10 can put the wrong valley lowest, as it does in Ge.", "Through its 4 Te, Ag shares edges with 2 Ag and 2 Zr, and corners with 2 Ag (Ag–Te–Ag 96°) and 1 Zr. Through its 6 Te, Zr shares edges with 2 Ag and 4 Zr, and a corner with 1 Ag. That count leaves out Rb.", "Another structure of this formula, one from OQMD in space group Pnma, is level with the crystal, and has nearly the same volume.", "No moments survive from a start with parallel spins.", "The band gap is indirect, from Γ to the zone-boundary point k = (0, 0, 0.5). The least direct gap lies at Γ. Here k is in the reciprocal axes of the conventional cell."], "on_the_method": {"known_error": "On compounds with a large volume per atom in our tests, it missed measured formation enthalpies by 0.06 eV per atom and volumes by 1.7% on average. Its competing phases and elements may have used any of our builds. Put on one zero, their energies agreed within 0.13 meV per atom in nine of ten, but about one magnetic run in fifty ended in another state."}}, "run_times": {"relaxation_and_ground_state": ["The learned potential PET-MAD, first guess at the structure, which DFT may not use (12 atoms): 15 s on 4 vCPUs (AMD EPYC).", "r²SCAN+rVV10 single point, 5 runs (12 atoms): from 9 s (36 k-points, light settings) to 49 s (30 k-points, spin-polarised) on 4 vCPUs, summing to 2.4 min.", "r²SCAN+rVV10 single point, 3 runs (12 atoms): from 13 s (144 k-points) to 17 s (120 k-points) on 16 vCPUs (Intel Xeon), summing to 45 s.", "r²SCAN+rVV10 relaxation, 2 runs (12 atoms): 13 s (30 k-points, 5 steps) and 22 s (48 k-points, 7 steps) on 16 vCPUs (Intel Xeon).", "r²SCAN+rVV10 single point with band energies, 2 runs (12 atoms, 60 k-points): 13 s (bands at 20 k-points) and 15 s (bands at 120 k-points) on 16 vCPUs (Intel Xeon).", "r²SCAN+rVV10+SOC single point with band energies, 2 runs (12 atoms, 36 k-points): 29 s (bands at 12 k-points) and 29 s (with a search for the band edges over many further k-points) on 16 vCPUs (Intel Xeon).", "Together these used 55 vCPU-minutes."]}}